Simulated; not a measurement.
{"formula": "Hf2Ru3Ga2", "space_group": "C2/m", "property": "Bader charges", "method": {"name": "r²SCAN, with Bader's analysis of the density", "program": "our DFT code", "known_error": "In our tests on over 100 crystals, our DFT code's and VASP's mean charges of an element differed by 0.01 e in the median, and by about 0.3 e at most, in perchlorates, where our DFT code's match a calculation with all the electrons."}, "notes": ["Sites are numbered by element in the order of the structure's list, and are given only where an element's atoms differ by 0.05 e or more.", "A Bader charge is not an oxidation state: in a salt it's usually smaller, and in an alloy it also counts how the atoms share the space.", "Our own script averages the atoms' charges, and gives any maximum of the density on a bond between two like atoms of a non-metal or metalloid to those atoms.", "Electrons between the atoms, as in an electride, count as an atom's unless the density has a maximum there.", "The values leave out spin–orbit coupling."], "structure": {"cell": {"a": 7.83, "b": 4.491, "c": 7.413, "beta": 120.28}, "sites": [["Hf", "4i", 0.2547, 0, 0.8389], ["Ru", "2a", 0, 0, 0], ["Ru", "4i", 0.4678, 0, 0.278], ["Ga", "4i", 0.1912, 0, 0.3916]], "relaxed_in": "r²SCAN", "starting_structure": "a calculated one from the Alexandria database"}, "values": {"mean_charges_e": {"Hf": 1.62, "Ru": -1.12, "Ga": 0.06}, "charges_of_unlike_sites_e": {"Ru1": -1.06, "Ru2": -1.15}, "mean_basin_volumes_Å3": {"Hf": 13.0, "Ru": 19.4, "Ga": 14.2}}, "ground_state": {"method": "r²SCAN", "program": "our DFT code", "energy_above_hull_meV_per_atom": 89, "magnetic_order": "none"}, "run_times": {"this_property": ["Our DFT code, r²SCAN single point with Bader charges (7 atoms, 768 k-points): 30 s on 4 vCPUs (AMD EPYC)."]}}